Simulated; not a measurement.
{"formula": "YScAg2", "space_group": "Fm-3m", "property": "relaxed structure and formation energy", "method": {"name": "r²SCAN", "program": "dft", "known_error": "On alloys and other crystals with few anions or none in our tests, it missed measured formation enthalpies by 0.05 eV per atom and volumes by 1.5% on average. Its competing phases and elements may have used any of our builds. Put on one zero, their energies agreed within 0.13 meV per atom in nine of ten, but about one magnetic run in fifty ended in another state."}, "notes": ["A learned potential took the relaxation's first steps, and DFT finished it. No distortion of lower symmetry was looked for, except any that an order of spins or orbitals brings, so the crystal may be unstable against one.", "The hull is built from a list of measured and predicted phases of these elements, in the same method. Most of those were relaxed by a learned potential and then loosely by DFT, which in a few left the potential's cell as it was.", "In our tests the cohesive energies of 22 transition metals missed by 0.4 eV per atom on average, and a compound carries its elements' errors in proportion.", "The states at the Fermi level are averaged over about 0.1 eV.", "The formation energy is relative to hcp Y (ferromagnetic in r²SCAN, unlike the real metal; the moments lower that metal by about 40 meV per Y atom), hcp Sc (ferromagnetic in r²SCAN, unlike the real metal; the moments lower that metal by about 40 meV per Sc atom) and fcc Ag."], "structure": {"cell": {"a": 7.053}, "sites": [["Y", "4a", 0, 0, 0], ["Sc", "4b", 0.5, 0.5, 0.5], ["Ag", "8c", 0.25, 0.25, 0.25]], "relaxed_in": "r²SCAN", "before_relaxation": {"source": "a calculated one from the Alexandria database", "space_group": "Fm-3m", "cell": {"a": 7.096}, "sites": [["Y", "4a", 0, 0, 0], ["Sc", "4b", 0.5, 0.5, 0.5], ["Ag", "8c", 0.25, 0.25, 0.25]]}}, "values": {"formation_energy_eV_per_atom": -0.276, "energy_above_hull_meV_per_atom": 18, "cohesive_energy_eV_per_atom": 3.75, "band_gap_eV": 0.0, "states_at_fermi_level_per_eV_per_atom": 0.67, "unenhanced_sommerfeld_coefficient_mJ_per_K2_per_mol_of_atoms": 1.58, "density_g_per_cm3": 6.62, "volume_Å3_per_atom": 21.93, "magnetic_order": "none", "dimensions_of_bonding": 3, "is_polar": false, "nearest_neighbours_Å": {"Sc–Ag": 3.05, "Y–Ag": 3.05}, "neighbours": {"Y": "8 Ag at 3.05 Å and 6 Sc at 3.53 Å", "Sc": "8 Ag at 3.05 Å and 6 Y at 3.53 Å", "Ag": "4 Sc at 3.05 Å, 4 Y at 3.05 Å and 6 Ag at 3.53 Å"}, "lowest_mixture_of_other_formulas": [{"formula": "ScAg", "space_group": "Pm-3m", "share_of_atoms": 0.5, "formation_energy_eV_per_atom": -0.266, "structure_is_from": "the Materials Project"}, {"formula": "YAg", "space_group": "Pm-3m", "share_of_atoms": 0.5, "formation_energy_eV_per_atom": -0.323, "structure_is_from": "the Materials Project"}], "energy_above_that_mixture_meV_per_atom": 18}, "notes_on_the_results": {"notes": ["Another structure of this formula, one from Alexandria in space group P4/mmm, lies 10 meV per atom below the crystal. That structure has a formation energy of −0.287 eV per atom and 21.8 Å³ per atom, and is listed with 4 atoms in its primitive cell. On its own mesh of k-points, that structure's gap is zero in r²SCAN.", "No lower state came from starting with parallel or opposed spins."]}, "run_times": {"relaxation_and_ground_state": ["The learned potential PET-MAD, first guess at the structure, which DFT may not use (4 atoms): 11 s on 4 vCPUs (Intel Xeon).", "r²SCAN single point, 9 runs: from 6 s (4 atoms, 7×7×7 k-mesh, light settings) to 30 s (8 atoms, 256 k-points, spin-polarised, light settings) on 4 vCPUs (Intel Xeon), summing to 96 s.", "r²SCAN relaxation, 2 runs (4 atoms, 4 steps): 10 s (432 k-points) and 19 s (13×13×13 k-mesh) on 4 vCPUs (Intel Xeon).", "r²SCAN single point with band energies (4 atoms, 8×8×8 k-mesh, bands at 96 k-points): 12 s on 4 vCPUs (Intel Xeon).", "Together these used 9.9 vCPU-minutes."]}}